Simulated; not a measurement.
{"formula": "Cr2Te2ICl", "space_group": "Pmm2", "property": "orbital make-up of the electronic states", "method": {"name": "r²SCAN+rVV10, with Löwdin's projections of the states", "program": "our DFT code", "known_error": "In our tests on 61 crystals, our DFT code and VASP agreed within 0.05 eV on a centre and 1 point on a share nine times in ten, but another choice of orbitals often changes a share by 10 to 60% of itself, and typically moves a centre by 0.1 eV, or by 0.3 for an early metal's d and 0.7 for a metal's p."}, "notes": ["Our DFT code projects the states on free atoms' orbitals, made orthogonal by Löwdin's method, and our own script averages over energy, so counts and shares are approximate.", "A shell's centre is the mean energy of the middle 80% of its filled states, over all its element's atoms, and its marks are the means around their 10% and 90% points. Its count includes its share of the bonds, so a formally empty shell has one too.", "Energies are from the Fermi level, and states are counted down to −17 eV. A shell may have gaps between its marks, so its centre is a mean and needn't be a level. Weight in a distant band can pull a mark far out, and the centre too.", "Densities of states are of both spins, and are converged to about 5%, except beside narrow peaks and in dips. Those at the Fermi level are averaged over about 0.1 eV, so beside a steep edge they take in its tail.", "The rest of the states lies in shells that aren't named, such as most elements' outer s, or in no orbital, as between the atoms. Most metals' empty p shells aren't projected on, so their neighbours' counts and shares take in part of that weight.", "These states are calculated without spin–orbit coupling, which would split I 5p and Te 5p.", "The remaining notes are on the crystal's structure and ground state.", "Without a U, r²SCAN+rVV10 can turn an insulating oxide or halide with moments into a metal.", "r²SCAN+rVV10 can give a metal moments that are too large, or that the real one lacks, and can choose the wrong order.", "r²SCAN's large moments on Cr made several metals' volumes over 5% too large in our tests."], "caution": "The crystal's structure or ground state is in some doubt; see the notes after the results.", "structure": {"cell": {"a": 3.778, "b": 5.461, "c": 7.938}, "sites": [["Cr", "1a", 0, 0, 0], ["Cr", "1d", 0.5, 0.5, 0.2994], ["Te", "1b", 0, 0.5, 0.0551], ["Te", "1c", 0.5, 0, 0.2472], ["I", "1b", 0, 0.5, 0.5429], ["Cl", "1c", 0.5, 0, 0.8077]], "relaxed_in": "r²SCAN+rVV10", "starting_structure": "a calculated one, made by putting other elements into a structure from the Materials Project or the Crystallography Open Database and relaxing it with the learned potential PET-OMat"}, "values": {"filled_shells": {"Cr 3d": {"electrons_per_atom": 4.8, "centre_eV": -2.26, "lower_mark_eV": -4.5, "upper_mark_eV": -1.1}, "Te 5s": {"electrons_per_atom": 1.8, "centre_eV": -11.18, "lower_mark_eV": -12.1, "upper_mark_eV": -8.8}, "Te 5p": {"electrons_per_atom": 4.4, "centre_eV": -2.77, "lower_mark_eV": -4.9, "upper_mark_eV": -1.0}, "I 5p": {"electrons_per_atom": 5.3, "centre_eV": -2.6, "lower_mark_eV": -4.4, "upper_mark_eV": -1.0}, "Cl 3p": {"electrons_per_atom": 5.5, "centre_eV": -3.84, "lower_mark_eV": -5.0, "upper_mark_eV": -1.8}}, "states_at_the_fermi_level_per_eV_per_atom": 0.18, "mean_states_per_eV_per_atom_in_ranges_from_the_fermi_level": {"−1.5 to 0 eV": 0.69, "−0.3 to 0 eV": 0.12, "0 to 0.3 eV": 0.21, "0 to 1.5 eV": 0.23}, "shares_at_the_fermi_level_percent": {"Cr 3d": 59, "Te 5p": 22, "Te 5s": 7, "I 5p": 6, "Cl 3p": 4, "the rest": 3}, "states_at_the_fermi_level_per_eV_per_atom_of_its_element": {"Cr 3d": 0.31, "Te 5s": 0.035, "Te 5p": 0.12, "I 5p": 0.064, "Cl 3p": 0.038}}, "ground_state": {"method": "r²SCAN+rVV10", "program": "our DFT code", "energy_above_hull_meV_per_atom": 37, "magnetic_order": "ferromagnetic", "kind_of_order_is_decided_in_this_method": false}, "notes_on_the_results": {"notes": ["Within 1.5 eV of the Fermi level the density of states, per eV and atom and averaged over about 0.1 eV, is highest (1.64) at −1.45 eV. Within 1.5 eV of the Fermi level it is lowest (0.10) at −0.15 eV.", "The remaining notes are on the crystal's structure and ground state.", "The crystal's relaxation moved far from the starting structure.", "The magnetic order is undecided, since the lowest states are too close to rank with confidence."]}, "run_times": {"this_property": ["Our DFT code, r²SCAN+rVV10 single point with density of states (6 atoms, 315 k-points, 1,836-point k-mesh for the density of states, spin-polarised): 91 s on 16 vCPUs (Intel Xeon)."]}}